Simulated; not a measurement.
{"formula": "C14H24N6O12S2Zn", "space_group": "P-1", "property": "relaxed structure and formation energy", "method": {"name": "r²SCAN+rVV10", "program": "dft", "known_error": "On molecular and organic crystals with hydrogen in our tests, none with a Hubbard U, it put 14 formation energies 0.1 eV per atom below their measured enthalpies, and made volumes 5% too small, on average. Its competing phases and elements may have used any of our builds. Put on one zero, their energies agreed within 0.13 meV per atom in nine of ten, but about one magnetic run in fifty ended in another state."}, "notes": ["The hull is built from a list of measured and predicted phases of these elements, in the same method. Most of those were relaxed by a learned potential and then loosely by DFT, which in a few left the potential's cell as it was.", "The formation energy leaves out zero-point energy, which matters with so much hydrogen, and in our tests those of compounds rich in N–H bonds lay 0.06 to 0.19 eV per atom below their measured enthalpies.", "The cohesive energy is relative to free atoms, and not to free molecules.", "An organic compound can lie far above the hull and still keep, since its bonds change only over high barriers.", "The groups are judged by their atoms' distances, and leave out bonds to metals.", "A label such as N1 counts that element's sites, in the structure's order.", "The formation energy is relative to N₂ molecules, H₂ molecules, hcp Zn, graphite, O₂ molecules and orthorhombic S₈.", "Our list of phases has no other structure of this formula, so none was compared.", "In a crystal of molecules, the gap in r²SCAN+rVV10 was typically 35 to 45% narrower than by G₀W₀ in our tests."], "values": {"formation_energy_eV_per_atom": -0.572, "energy_above_hull_meV_per_atom": 158, "cohesive_energy_eV_per_atom": 4.55, "band_gap_eV": 2.33, "gap_is_direct": false, "least_direct_gap_eV": 2.43, "density_g_per_cm3": 1.93, "volume_Å3_per_atom": 8.71, "magnetic_order": "none", "covalent_groups_of_non_metals_per_formula_unit": {"C5H4N3O4": 2, "C2H6OS": 2, "H2O": 2}, "dimensions_of_bonding": 0, "is_polar": false, "nearest_neighbours_Å": {"H–O": 0.98, "N–H": 1.01, "H–C": 1.09, "C–O": 1.23, "N–C": 1.35, "O–S": 1.53, "Zn–O": 2.09}, "neighbours": {"N1 and N3": "1 H at 1.02 to 1.03 Å and 2 C at 1.35 to 1.39 Å (C–N–C 124 to 126°)", "N2": "2 H at 1.01 Å (121° apart) and 1 C at 1.35 Å", "H1, H2, H3, H7, H8 and H12": "1 C at 1.09 Å", "H4, H10 and H11": "1 N at 1.01 to 1.03 Å, facing 1 O at 1.77 to 2.00 Å (N–H···O 152 to 173°)", "H5": "1 O at 1.00 Å, facing 1 O at 1.65 Å (O–H···O 165°)", "H6": "1 N at 1.01 Å, facing 1 O at 2.01 Å (N–H···O 127°)", "H9": "1 O at 0.98 Å, facing 1 O at 1.89 Å (O–H···O 166°)", "Zn": "6 O (4 at 2.09 and 2 at 2.12 Å) [ZnO₆ octahedron, angles 84 to 96°]", "C1 and C5": "3 H at 1.09 Å and 1 S at 1.79 Å", "C2": "2 O at 1.26 and 1.28 Å (125° apart) and 1 C at 1.47 Å", "C3": "1 O at 1.24 Å and 2 N at 1.35 and 1.38 Å", "C4": "1 O at 1.23 Å, 1 N at 1.37 Å and 1 C at 1.47 Å", "C6 and C7": "2 C at 1.38 to 1.47 Å and 1 N at 1.35 to 1.39 Å", "O1, O2 and O6": "1 C at 1.23 to 1.26 Å", "O3": "2 H at 0.98 and 1.00 Å (107° apart) and 1 Zn at 2.12 Å", "O4": "1 C at 1.28 Å and 1 Zn at 2.09 Å (C–O–Zn 129°)", "O5": "1 S at 1.53 Å and 1 Zn at 2.09 Å (S–O–Zn 137°)", "S": "1 O at 1.53 Å and 2 C at 1.79 Å"}, "lowest_mixture_of_other_formulas": [{"formula": "NH4HCO3", "space_group": "Pccn", "share_of_atoms": 0.339, "formation_energy_eV_per_atom": -0.965, "structure_is_from": "the Materials Project"}, {"formula": "(NH4)2SO4", "space_group": "Pna2_1", "share_of_atoms": 0.254, "formation_energy_eV_per_atom": -0.92, "structure_is_from": "the Materials Project"}, {"formula": "NH4CH2O2N", "space_group": "Ibam", "share_of_atoms": 0.186, "formation_energy_eV_per_atom": -0.731, "structure_is_from": "the Materials Project"}, {"formula": "C", "share_of_atoms": 0.186}, {"formula": "ZnS", "space_group": "F-43m", "share_of_atoms": 0.034, "formation_energy_eV_per_atom": -0.973, "structure_is_from": "the Materials Project"}], "energy_above_that_mixture_meV_per_atom": 158}, "structure": {"cell": {"a": 5.14, "b": 8.904, "c": 11.667, "alpha": 99.71, "beta": 92.6, "gamma": 101.51}, "sites": [["N", "2i", 0.2314, 0.8631, 0.4515], ["N", "2i", 0.3262, 0.3928, 0.6424], ["N", "2i", 0.4391, 0.9504, 0.2973], ["H", "2i", 0.0629, 0.4282, 0.3272], ["H", "2i", 0.0771, 0.7735, 0.7094], ["H", "2i", 0.1018, 0.6539, 0.8175], ["H", "2i", 0.0926, 0.8768, 0.5118], ["H", "2i", 0.1208, 0.7815, 0.0821], ["H", "2i", 0.1761, 0.3947, 0.695], ["H", "2i", 0.2196, 0.3805, 0.0376], ["H", "2i", 0.3696, 0.5386, 0.1533], ["H", "2i", 0.393, 0.8627, 0.0389], ["H", "2i", 0.3449, 0.4566, 0.5779], ["H", "2i", 0.443, 0.0167, 0.2335], ["H", "2i", 0.428, 0.5788, 0.9246], ["Zn", "1a", 0, 0, 0], ["C", "2i", 0.018, 0.3278, 0.2561], ["C", "2i", 0.241, 0.1705, 0.8105], ["C", "2i", 0.2649, 0.9704, 0.3783], ["C", "2i", 0.3518, 0.738, 0.4466], ["C", "2i", 0.3773, 0.422, 0.1082], ["C", "2i", 0.4196, 0.1681, 0.7151], ["C", "2i", 0.4509, 0.273, 0.64], ["O", "2i", 0.0834, 0.263, 0.8176], ["O", "2i", 0.1427, 0.0781, 0.3883], ["O", "2i", 0.205, 0.8191, 0.0139], ["O", "2i", 0.2635, 0.0778, 0.8812], ["O", "2i", 0.2772, 0.1285, 0.1347], ["O", "2i", 0.2958, 0.6416, 0.5103], ["S", "2i", 0.3303, 0.2912, 0.2102]], "relaxed_in": "r²SCAN+rVV10", "before_relaxation": {"source": "a measured one from the Crystallography Open Database", "space_group": "P-1", "cell": {"a": 5.249, "b": 9.074, "c": 11.826, "alpha": 98.9, "beta": 91.25, "gamma": 100.77}, "sites": [["N", "2i", 0.2339, 0.8625, 0.451], ["N", "2i", 0.3286, 0.3902, 0.644], ["N", "2i", 0.4381, 0.9495, 0.2973], ["H", "2i", 0.0438, 0.4101, 0.3003], ["H", "2i", 0.0692, 0.777, 0.7254], ["H", "2i", 0.0995, 0.6702, 0.8071], ["H", "2i", 0.1181, 0.8683, 0.5031], ["H", "2i", 0.1272, 0.7822, 0.0835], ["H", "2i", 0.1857, 0.3915, 0.693], ["H", "2i", 0.2141, 0.4006, 0.0571], ["H", "2i", 0.3384, 0.5159, 0.1527], ["H", "2i", 0.3411, 0.8501, 0.0279], ["H", "2i", 0.3421, 0.4366, 0.5938], ["H", "2i", 0.4334, 0.0008, 0.2482], ["H", "2i", 0.4879, 0.5801, 0.9217], ["Zn", "1a", 0, 0, 0], ["C", "2i", 0.0021, 0.3178, 0.2529], ["C", "2i", 0.24, 0.1675, 0.8101], ["C", "2i", 0.2651, 0.9684, 0.378], ["C", "2i", 0.3538, 0.7401, 0.4464], ["C", "2i", 0.3575, 0.4203, 0.1078], ["C", "2i", 0.4201, 0.1671, 0.715], ["C", "2i", 0.4516, 0.2702, 0.6413], ["O", "2i", 0.086, 0.2584, 0.8174], ["O", "2i", 0.1424, 0.0725, 0.3876], ["O", "2i", 0.2083, 0.8248, 0.0152], ["O", "2i", 0.2598, 0.0743, 0.8787], ["O", "2i", 0.2675, 0.1318, 0.1309], ["O", "2i", 0.3023, 0.6469, 0.5103], ["S", "2i", 0.3102, 0.2868, 0.2058]]}}, "measured": ["Measured at 298 K: a = 5.249 Å, b = 9.074 Å, c = 11.826 Å, α = 98.90°, β = 91.25° and γ = 100.77° (Lalioti et al., Journal of the Chemical Society, Dalton Transactions, 1998; COD 7028177). The relaxed volume is 5.8% smaller. In the measured cell, the relaxed fractional coordinates put every atom but H within 0.12 Å of its measured place, and every H within 0.34 Å. A measured place of H is often rough, above all where it was found with X-rays, which hardly see H and put it too near the atom that it is bonded to."], "notes_on_the_results": {"notes": ["DFT reaches this structure both by itself and after a learned potential has taken the relaxation's first steps. No distortion of lower symmetry was looked for, except any that an order of spins or orbitals brings, so the crystal may be unstable against one.", "Its volume ends 6% smaller than in the measured structure from which it began. The calculation leaves out thermal and zero-point expansion.", "The strongest bonds, judged by their lengths, form separate ZnC₁₄O₁₂N₆H₂₄S₂ groups, and the shortest contact between those is H–O at 1.77 Å. Between atoms other than H it is N–O at 2.80 Å.", "No moments survive from a start with parallel spins.", "The band gap is indirect, from the zone-boundary point k = (0, 0.5, −0.5) to the zone-boundary point k = (0.5, 0, −0.5). The least direct gap lies at the zone-boundary point k = (0, 0.5, −0.5). Here k is in the reciprocal axes of the conventional cell."]}, "run_times": {"relaxation_and_ground_state": ["The learned potential PET-MAD, first guess at the structure, which DFT may not use (59 atoms): 29 s on 4 vCPUs (Intel Xeon).", "r²SCAN+rVV10 single point, 2 runs (59 atoms, 20 k-points, spin-polarised): 9 to 15 s each on 16 vCPUs.", "r²SCAN+rVV10 relaxation, 5 runs (59 atoms): from 9 s (20 k-points, 2 steps) to 34 s (20 k-points, 14 steps) on 16 vCPUs (Intel Xeon), summing to 1.8 min.", "r²SCAN+rVV10 single point with band energies, 2 runs (59 atoms, 20 k-points): 20 s (bands at 37 k-points) and 21 s (bands at 81 k-points) on 16 vCPUs (Intel Xeon).", "Together these used 48 vCPU-minutes."]}}